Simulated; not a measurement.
{"formula": "CrPdP", "space_group": "P-62m", "property": "orbital make-up of the electronic states", "method": {"name": "r²SCAN, with Löwdin's projections of the states", "program": "our DFT code", "known_error": "In our tests on 61 crystals, our DFT code and VASP agreed within 0.05 eV on a centre and 1 point on a share nine times in ten, but another choice of orbitals often changes a share by 10 to 60% of itself, and typically moves a centre by 0.1 eV, or by 0.3 for an early metal's d and 0.7 for a metal's p."}, "notes": ["Our DFT code projects the states on free atoms' orbitals, made orthogonal by Löwdin's method, and our own script averages over energy, so counts and shares are approximate.", "A shell's centre is the mean energy of the middle 80% of its filled states, over all its element's atoms, and its marks are the means around their 10% and 90% points. Its count includes its share of the bonds, so a formally empty shell has one too.", "Energies are from the Fermi level, and states are counted down to −12 eV, or −17 for Cr 3d and P 3p. A shell may have gaps between its marks, so its centre is a mean and needn't be a level. Weight in a distant band can pull a mark far out, and the centre too.", "Densities of states are of both spins, and are converged to about 5%, except beside narrow peaks and in dips. Those at the Fermi level are averaged over about 0.1 eV, so beside a steep edge they take in its tail.", "The rest of the states lies in shells that aren't named, such as most elements' outer s, or in no orbital, as between the atoms. Most metals' empty p shells aren't projected on, so their neighbours' counts and shares take in part of that weight.", "The remaining notes are on the crystal's structure and ground state.", "r²SCAN can give a metal moments that are too large, or that the real one lacks, and can choose the wrong order.", "r²SCAN's large moments on Cr made several metals' volumes over 5% too large in our tests."], "values": {"filled_shells": {"Cr 3d": {"electrons_per_atom": 5.0, "centre_eV": -1.9, "lower_mark_eV": -5.0, "upper_mark_eV": -0.6}, "Pd 4d": {"electrons_per_atom": 9.2, "centre_eV": -4.03, "lower_mark_eV": -6.2, "upper_mark_eV": -1.6}, "P 3p": {"electrons_per_atom": 3.8, "centre_eV": -4.66, "lower_mark_eV": -6.9, "upper_mark_eV": -1.1}}, "states_at_the_fermi_level_per_eV_per_atom": 0.19, "mean_states_per_eV_per_atom_in_ranges_from_the_fermi_level": {"−1.5 to 0 eV": 0.87, "−0.3 to 0 eV": 0.36, "0 to 0.3 eV": 0.14, "0 to 1.5 eV": 0.35}, "shares_at_the_fermi_level_percent": {"Cr 3d": 41, "P 3p": 27, "Pd 4d": 23, "the rest": 8}, "states_at_the_fermi_level_per_eV_per_atom_of_its_element": {"Cr 3d": 0.24, "Pd 4d": 0.13, "P 3p": 0.16}}, "structure": {"cell": {"a": 6.41, "c": 3.589}, "sites": [["Cr", "3f", 0.3949, 0, 0], ["Pd", "3g", 0.7326, 0, 0.5], ["P", "1a", 0, 0, 0], ["P", "2d", "1/3", "2/3", 0.5]], "relaxed_in": "r²SCAN", "starting_structure": "a calculated one from the Materials Project"}, "ground_state": {"method": "r²SCAN", "program": "our DFT code", "energy_above_hull_meV_per_atom": 0, "magnetic_order": "ferromagnetic"}, "notes_on_the_results": {"notes": ["Within 1.5 eV of the Fermi level the density of states, per eV and atom and averaged over about 0.1 eV, is highest (1.35) at −1.40 eV. It stays above half of that from −2.18 to −0.43 eV. Within 1.5 eV of the Fermi level it is lowest (0.14) at +0.15 eV."]}, "run_times": {"this_property": ["Our DFT code, r²SCAN single point with density of states (9 atoms, 490 k-points, 2,592-point k-mesh for the density of states, spin-polarised): 39 s on 16 vCPUs (AMD EPYC)."]}}